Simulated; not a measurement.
{"material": "amorphous Si₀.₈La₀.₂O₁.₉ on monolayer MoTe₂", "family": "amorphous insulators on monolayer channels", "design": {"channel": "MoTe2", "host": "Si", "guest": "La", "share": 0.2, "nitrogen": 0}, "what": "one periodic stack of amorphous Si₀.₈La₀.₂O₁.₉ and monolayer MoTe₂, with two interfaces", "formula": "La10Mo12H8O99Si40Te24", "method": "A stack is periodic, with one perfect trigonal prismatic sheet of 12 formula units between the two faces of a film of the insulator. The film was melted and quenched alone by the learned potential PET-MAD, with every mass set to 25 u, and four hydrogens on each face, which extra anions balance (two H₂O in an oxide). Restraints kept it within 21 Å, the anions apart, and each hydrogen on an anion near its face. That potential, with D3's dispersion, laid the sheet on the film and set the stack's height. Then r²SCAN+rVV10 relaxed its atoms for up to about eight steps at Γ, and r²SCAN at one other k-point lined up the sheet and the film's middle by the potentials at their atoms. The insulator's edges are medians over 6 cells of the glass alone, which PET-MAD quenched and r²SCAN relaxed. They are from PBE0 with 1/ε∞ of exact exchange, in one snapshot of PET-MAD's zero-point and 300 K vibrations. The sheet is cut from the 2H crystal, as r²SCAN+rVV10 relaxes that. Its edges are the free sheet's in HSE06, each moved as spin–orbit coupling moves r²SCAN's. The code is our DFT code, but for the crystal, the spin–orbit shifts and the glass's ε∞, which are VASP's.", "check_against_measurements": {"summary": "This method failed its check, against 20 barriers for holes by photoemission on MoS₂ and WS₂ of one or more layers. A change of insulator was 1.31 eV off (root mean square), where 0.5 was allowed and predicting no change gives 1.28. The values were 1.0 eV off, and the worst, one each of TiO₂ and ZnO, 2.5 eV. Three changes of channel on silica were 0.95 eV off, against 0.57. Six conduction edges by internal photoemission were from 0.4 eV too low to 1.4 eV too high. These figures are from before hydrogen was tethered to the anions in the melt. The channel's gap, which the barrier for electrons subtracts, is unchecked, as are the density, the permittivity and the bonds.", "properties": {}}, "caveats": ["The barriers rest on the dipoles of the film's faces, which the potential and the assumed amount of hydrogen set, and the standard errors leave that out. The potential feels no long-range field, and nothing keeps a film unpolarised. So a stack's barriers are for the film's middle, between faces whose own can differ by 2 eV. An insulator that is grown on a sheet may meet it quite differently, and its screening of the sheet's gap isn't included.", "A stack has a gap if r²SCAN gives it over 0.3 eV at its one k-point. The others are averaged in, and the mean is unsound if they are the majority.", "By our own rule, a cell is partly crystallised if its cations' strongest Bragg peak is over half a perfect crystal's. Glassy ones have 0.15 to 0.4 of it, and some lie between.", "The hybrid's gaps of these glasses can miss those of real films by about 2 eV either way. Silica's is 9.9 eV against a measured 8.9 (Afanas'ev and Stesmans, 2000).", "The quick quench leaves defects in some films, such as molecules of water, or silicon with under four anions."], "against_photoemission": "This very pair wasn't compared. In the check's SiO₂ on multilayer MoTe₂, the insulator's conduction edge over the channel's valence edge is 0.28 eV below one group's measured value. This design may miss by another amount.", "this_stack": {"electron_barrier_ev": 1.778, "hole_barrier_ev": 5.013, "r2scan_gap_at_one_k_point_ev": 1.525}, "mean_of_all_stacks": {"electron_barrier_ev": 2.299, "hole_barrier_ev": 4.497, "percent_with_a_gap": 100.0}, "partly_crystallised": false, "strongest_bragg_peak_of_the_cations": 0.133, "closest_pair_across_without_hydrogen": {"atoms": "Te–O", "angstrom": 3.17}, "hydrogens_on_no_anion": 0, "oxygens_with_two_or_more_hydrogens": 0, "silicons_with_under_four_anions": 0, "quench_ps": 14.1, "structure_from_learned_potential": {"lattice_angstrom": [[12.271, 0.0, 0.0], [-6.135, 10.627, 0.0], [0.0, 0.0, 26.518]], "sites_fractional": [["Mo", 0.1769, 0.6861, 0.0761], ["Te", 0.8423, 0.3518, 0.0083], ["Te", 0.8441, 0.353, 0.1441], ["Mo", 0.3435, 0.0181, 0.0768], ["Te", 0.0104, 0.6864, 0.0089], ["Te", 0.0102, 0.687, 0.1434], ["Mo", 0.1758, 0.1861, 0.0761], ["Te", 0.8436, 0.8526, 0.0082], ["Te", 0.8432, 0.8527, 0.1443], ["Mo", 0.3432, 0.5178, 0.075], ["Te", 0.0093, 0.1851, 0.0081], ["Te", 0.0094, 0.1857, 0.1442], ["Mo", 0.5089, 0.8525, 0.0765], ["Te", 0.1754, 0.5184, 0.0079], ["Te", 0.1783, 0.5178, 0.1423], ["Mo", 0.5099, 0.352, 0.0763], ["Te", 0.1772, 0.0189, 0.0093], ["Te", 0.176, 0.0198, 0.1437], ["Mo", 0.6775, 0.6861, 0.0762], ["Te", 0.3434, 0.3508, 0.0078], ["Te", 0.3428, 0.3525, 0.1435], ["Mo", 0.8435, 0.019, 0.0766], ["Te", 0.5104, 0.6863, 0.0087], ["Te", 0.509, 0.6845, 0.1432], ["Mo", 0.677, 0.1862, 0.0769], ["Te", 0.3427, 0.8522, 0.0083], ["Te", 0.3421, 0.8513, 0.1445], ["Mo", 0.8436, 0.5192, 0.076], ["Te", 0.5098, 0.1849, 0.0091], ["Te", 0.5095, 0.1854, 0.1445], ["Mo", 0.0095, 0.8531, 0.0763], ["Te", 0.6767, 0.5182, 0.0082], ["Te", 0.6772, 0.5192, 0.1438], ["Mo", 0.0089, 0.3514, 0.0758], ["Te", 0.676, 0.0193, 0.0093], ["Te", 0.6768, 0.0187, 0.1447], ["O", 0.3515, 0.7411, 0.6443], ["Si", 0.5921, 0.3151, 0.5961], ["O", 0.888, 0.9104, 0.7246], ["O", 0.5962, 0.4415, 0.5769], ["O", 0.2359, 0.0067, 0.5656], ["O", 0.9542, 0.3397, 0.7523], ["Si", 0.8962, 0.9286, 0.6654], ["O", 0.4436, 0.0162, 0.5375], ["O", 0.8981, 0.0615, 0.5506], ["O", 0.2365, 0.7416, 0.7847], ["O", 0.179, 0.5304, 0.8213], ["Si", 0.7305, 0.0399, 0.651], ["O", 0.4214, 0.4726, 0.7714], ["O", 0.2408, 0.9945, 0.8834], ["O", 0.6617, 0.0302, 0.391], ["La", 0.8708, 0.7441, 0.7668], ["O", 0.1449, 0.6905, 0.8782], ["Si", 0.1479, 0.6165, 0.2872], ["O", 0.8734, 0.0404, 0.2743], ["O", 0.1479, 0.9301, 0.4135], ["O", 0.196, 0.9144, 0.2576], ["La", 0.0201, 0.5527, 0.742], ["Si", 0.0313, 0.8228, 0.4463], ["Si", 0.9207, 0.3615, 0.4835], ["O", 0.9991, 0.9221, 0.5523], ["O", 0.6847, 0.5708, 0.6799], ["O", 0.4188, 0.8947, 0.7226], ["O", 0.6638, 0.3516, 0.6505], ["O", 0.5797, 0.9557, 0.6508], ["Si", 0.6654, 0.3049, 0.495], ["La", 0.7431, 0.5244, 0.3985], ["O", 0.2898, 0.6941, 0.3951], ["O", 0.0085, 0.4688, 0.5253], ["O", 0.0911, 0.1384, 0.3325], ["O", 0.8451, 0.2258, 0.5114], ["Si", 0.4546, 0.2886, 0.3721], ["O", 0.1006, 0.7078, 0.3198], ["Si", 0.1074, 0.1619, 0.6952], ["O", 0.8917, 0.8071, 0.6376], ["O", 0.13, 0.5411, 0.6126], ["Si", 0.3949, 0.6579, 0.4043], ["O", 0.7425, 0.1777, 0.271], ["O", 0.5529, 0.9363, 0.478], ["O", 0.0768, 0.7809, 0.6013], ["Si", 0.4905, 0.0243, 0.4796], ["Si", 0.8808, 0.1785, 0.5622], ["O", 0.6083, 0.9379, 0.8388], ["O", 0.8959, 0.5512, 0.9001], ["O", 0.3569, 0.5717, 0.4554], ["O", 0.2049, 0.5521, 0.7067], ["Si", 0.2273, 0.8386, 0.3001], ["O", 0.6829, 0.3875, 0.8476], ["O", 0.2661, 0.2848, 0.5877], ["O", 0.6975, 0.6291, 0.506], ["O", 0.5909, 0.7332, 0.8809], ["O", 0.6156, 0.6732, 0.6051], ["O", 0.1341, 0.5085, 0.3234], ["Si", 0.0028, 0.6664, 0.8683], ["O", 0.5887, 0.2978, 0.3682], ["Si", 0.1019, 0.4508, 0.5633], ["Si", 0.9677, 0.7275, 0.6436], ["Si", 0.9406, 0.0814, 0.3292], ["O", 0.459, 0.4341, 0.6545], ["Si", 0.8954, 0.973, 0.4293], ["O", 0.1888, 0.116, 0.7264], ["O", 0.0044, 0.373, 0.4362], ["O", 0.2109, 0.3054, 0.6797], ["Si", 0.523, 0.7861, 0.844], ["Si", 0.5706, 0.5875, 0.6537], ["O", 0.2783, 0.7516, 0.2719], ["O", 0.4914, 0.1634, 0.8772], ["O", 0.024, 0.1837, 0.7375], ["Si", 0.5327, 0.6182, 0.7615], ["Si", 0.6279, 0.9194, 0.429], ["Si", 0.2943, 0.0008, 0.3965], ["O", 0.3203, 0.5144, 0.6299], ["O", 0.0066, 0.7324, 0.7019], ["O", 0.874, 0.577, 0.6317], ["O", 0.3051, 0.9355, 0.3449], ["O", 0.4158, 0.3557, 0.3253], ["O", 0.8285, 0.1114, 0.7975], ["O", 0.9712, 0.6448, 0.8085], ["Si", 0.8926, 0.1904, 0.7471], ["O", 0.0969, 0.8166, 0.5001], ["O", 0.2292, 0.3214, 0.4728], ["O", 0.8265, 0.0495, 0.8893], ["O", 0.9252, 0.8654, 0.4533], ["La", 0.1154, 0.1489, 0.5299], ["O", 0.2372, 0.9382, 0.7435], ["Si", 0.3251, 0.8862, 0.7662], ["O", 0.8624, 0.456, 0.3657], ["O", 0.9629, 0.686, 0.4224], ["Si", 0.0941, 0.947, 0.8698], ["O", 0.5915, 0.1711, 0.4675], ["Si", 0.7583, 0.4941, 0.6701], ["O", 0.4541, 0.1912, 0.6005], ["O", 0.6596, 0.6211, 0.7814], ["O", 0.5381, 0.7753, 0.4098], ["Si", 0.585, 0.493, 0.5209], ["O", 0.0261, 0.0637, 0.6517], ["O", 0.0093, 0.1077, 0.4473], ["La", 0.7683, 0.819, 0.5459], ["O", 0.0507, 0.0355, 0.897], ["Si", 0.4838, 0.4935, 0.3572], ["O", 0.7123, 0.1793, 0.864], ["O", 0.7935, 0.1182, 0.702], ["O", 0.4712, 0.4074, 0.4097], ["O", 0.8749, 0.9605, 0.3692], ["Si", 0.3166, 0.3803, 0.6328], ["O", 0.3865, 0.963, 0.8178], ["O", 0.5846, 0.2083, 0.7853], ["La", 0.132, 0.2939, 0.3875], ["O", 0.004, 0.7989, 0.8819], ["O", 0.3957, 0.5572, 0.3618], ["O", 0.4466, 0.4763, 0.5195], ["O", 0.0835, 0.9563, 0.8069], ["O", 0.3224, 0.1362, 0.8052], ["O", 0.8045, 0.3868, 0.4694], ["Si", 0.238, 0.6739, 0.8392], ["Si", 0.4305, 0.8867, 0.6619], ["O", 0.3407, 0.1487, 0.3871], ["Si", 0.0998, 0.8768, 0.5547], ["Si", 0.2545, 0.5913, 0.6492], ["O", 0.7771, 0.1432, 0.6064], ["O", 0.0628, 0.5603, 0.2362], ["Si", 0.2057, 0.0371, 0.7697], ["O", 0.3793, 0.7424, 0.8624], ["O", 0.2316, 0.4827, 0.5369], ["La", 0.7514, 0.2303, 0.3536], ["La", 0.0705, 0.5786, 0.3972], ["O", 0.3717, 0.9612, 0.6325], ["La", 0.2105, 0.4125, 0.7644], ["O", 0.9273, 0.1976, 0.3533], ["Si", 0.626, 0.2372, 0.8439], ["O", 0.3754, 0.9846, 0.4409], ["La", 0.5904, 0.3905, 0.7695], ["Si", 0.3182, 0.4604, 0.4952], ["O", 0.5374, 0.6515, 0.7018], ["O", 0.7813, 0.9408, 0.6406], ["Si", 0.7401, 0.0687, 0.8469], ["O", 0.023, 0.298, 0.5781], ["O", 0.5074, 0.7212, 0.7894], ["O", 0.7546, 0.9239, 0.4561], ["O", 0.7998, 0.4839, 0.7271], ["O", 0.6015, 0.3908, 0.4844], ["Si", 0.3777, 0.044, 0.584], ["O", 0.6295, 0.5831, 0.3474], ["Si", 0.3664, 0.0667, 0.848], ["O", 0.672, 0.2857, 0.5552], ["H", 0.1782, 0.9779, 0.2698], ["H", 0.6688, 0.1464, 0.2501], ["H", 0.8209, 0.0788, 0.2681], ["H", 0.9979, 0.474, 0.2405], ["H", 0.9705, 0.0321, 0.8913], ["H", 0.818, 0.4908, 0.882], ["H", 0.7928, 0.0355, 0.9232], ["H", 0.5727, 0.7263, 0.9167]]}, "structure_after_r2scan": {"lattice_angstrom": [[12.271, 0.0, 0.0], [-6.135, 10.627, 0.0], [0.0, 0.0, 26.518]], "sites_fractional": [["Mo", 0.2363, 0.7202, 0.0785], ["Te", 0.9012, 0.3843, 0.0102], ["Te", 0.8999, 0.3834, 0.1456], ["Mo", 0.4033, 0.0506, 0.079], ["Te", 0.0686, 0.719, 0.011], ["Te", 0.068, 0.7174, 0.1464], ["Mo", 0.2355, 0.2209, 0.0788], ["Te", 0.9014, 0.8839, 0.0112], ["Te", 0.9023, 0.8848, 0.1483], ["Mo", 0.403, 0.5498, 0.078], ["Te", 0.0679, 0.2177, 0.011], ["Te", 0.0684, 0.2189, 0.1475], ["Mo", 0.5647, 0.8827, 0.0789], ["Te", 0.2349, 0.5514, 0.011], ["Te", 0.2372, 0.5515, 0.1452], ["Mo", 0.5664, 0.3837, 0.0791], ["Te", 0.2355, 0.0522, 0.0123], ["Te", 0.2353, 0.0528, 0.146], ["Mo", 0.7362, 0.7201, 0.0796], ["Te", 0.4018, 0.3837, 0.0101], ["Te", 0.4015, 0.3853, 0.1472], ["Mo", 0.9037, 0.0505, 0.0795], ["Te", 0.5694, 0.7184, 0.0119], ["Te", 0.5671, 0.7171, 0.1469], ["Mo", 0.7345, 0.2189, 0.0785], ["Te", 0.4015, 0.8853, 0.01], ["Te", 0.4011, 0.8842, 0.1476], ["Mo", 0.9021, 0.5509, 0.0782], ["Te", 0.5681, 0.2184, 0.0109], ["Te", 0.5684, 0.2179, 0.147], ["Mo", 0.0665, 0.8839, 0.0792], ["Te", 0.7338, 0.5517, 0.0118], ["Te", 0.7354, 0.5512, 0.1465], ["Mo", 0.0669, 0.3835, 0.0785], ["Te", 0.735, 0.0502, 0.0129], ["Te", 0.7339, 0.0502, 0.146], ["O", 0.3362, 0.7344, 0.6403], ["Si", 0.5791, 0.3063, 0.5943], ["O", 0.8661, 0.9004, 0.7258], ["O", 0.5887, 0.4365, 0.5764], ["O", 0.2211, 0.996, 0.5654], ["O", 0.9391, 0.3293, 0.7519], ["Si", 0.8803, 0.9176, 0.6665], ["O", 0.4302, 0.0053, 0.5379], ["O", 0.8856, 0.0566, 0.5479], ["O", 0.2146, 0.7404, 0.7822], ["O", 0.1599, 0.5269, 0.8144], ["Si", 0.7177, 0.0324, 0.6496], ["O", 0.4124, 0.4705, 0.7711], ["O", 0.2342, 0.9817, 0.8815], ["O", 0.6427, 0.029, 0.3877], ["La", 0.8691, 0.7546, 0.7745], ["O", 0.1298, 0.6832, 0.8758], ["Si", 0.1389, 0.5898, 0.293], ["O", 0.8555, 0.0329, 0.2734], ["O", 0.1288, 0.9262, 0.416], ["O", 0.2113, 0.8903, 0.2545], ["La", 0.9978, 0.5396, 0.7423], ["Si", 0.0111, 0.8196, 0.4487], ["Si", 0.899, 0.3508, 0.4807], ["O", 0.9829, 0.9162, 0.5563], ["O", 0.6601, 0.55, 0.6781], ["O", 0.4024, 0.8816, 0.7203], ["O", 0.6509, 0.3373, 0.6483], ["O", 0.567, 0.9463, 0.6492], ["Si", 0.6443, 0.2941, 0.4929], ["La", 0.7211, 0.5196, 0.3978], ["O", 0.2663, 0.6751, 0.4022], ["O", 0.988, 0.4623, 0.5211], ["O", 0.0778, 0.1401, 0.3297], ["O", 0.8261, 0.2162, 0.5091], ["Si", 0.4364, 0.2776, 0.3707], ["O", 0.0865, 0.6851, 0.3185], ["Si", 0.0958, 0.1557, 0.6953], ["O", 0.8712, 0.7933, 0.6399], ["O", 0.1131, 0.5397, 0.6073], ["Si", 0.3812, 0.6509, 0.4058], ["O", 0.7521, 0.1978, 0.2671], ["O", 0.535, 0.9274, 0.4748], ["O", 0.0598, 0.7737, 0.6047], ["Si", 0.4711, 0.0134, 0.4791], ["Si", 0.8665, 0.1724, 0.5598], ["O", 0.5969, 0.928, 0.8411], ["O", 0.8866, 0.5535, 0.9058], ["O", 0.3749, 0.5813, 0.459], ["O", 0.183, 0.5459, 0.7023], ["Si", 0.2213, 0.8137, 0.3024], ["O", 0.6737, 0.3769, 0.8565], ["O", 0.2401, 0.2745, 0.5836], ["O", 0.6764, 0.6205, 0.5037], ["O", 0.5635, 0.7109, 0.8786], ["O", 0.6024, 0.6645, 0.6032], ["O", 0.1142, 0.4839, 0.3331], ["Si", 0.9872, 0.6584, 0.8689], ["O", 0.5722, 0.2912, 0.3655], ["Si", 0.0844, 0.4472, 0.5587], ["Si", 0.9503, 0.718, 0.6472], ["Si", 0.9267, 0.0762, 0.3274], ["O", 0.4365, 0.4246, 0.649], ["Si", 0.8794, 0.9721, 0.4276], ["O", 0.1902, 0.1309, 0.7295], ["O", 0.9828, 0.365, 0.4332], ["O", 0.1903, 0.2984, 0.6759], ["Si", 0.5072, 0.7761, 0.8422], ["Si", 0.5532, 0.5751, 0.6509], ["O", 0.2759, 0.7218, 0.2826], ["O", 0.4845, 0.1465, 0.8801], ["O", 0.0095, 0.1743, 0.737], ["Si", 0.5245, 0.615, 0.759], ["Si", 0.6102, 0.9162, 0.4245], ["Si", 0.2739, 0.9877, 0.3975], ["O", 0.2978, 0.5058, 0.6261], ["O", 0.9888, 0.7265, 0.7059], ["O", 0.8611, 0.5664, 0.6361], ["O", 0.2811, 0.912, 0.3487], ["O", 0.392, 0.3437, 0.3253], ["O", 0.8128, 0.0983, 0.7964], ["O", 0.9442, 0.6238, 0.8104], ["Si", 0.8778, 0.18, 0.7466], ["O", 0.0726, 0.8065, 0.5025], ["O", 0.2174, 0.3241, 0.4679], ["O", 0.8198, 0.0349, 0.8877], ["O", 0.9114, 0.8701, 0.457], ["La", 0.1001, 0.1413, 0.5226], ["O", 0.234, 0.9462, 0.7406], ["Si", 0.3124, 0.8827, 0.7633], ["O", 0.8453, 0.4561, 0.3664], ["O", 0.9387, 0.6844, 0.4233], ["Si", 0.0907, 0.9446, 0.8688], ["O", 0.5667, 0.1606, 0.4657], ["Si", 0.7382, 0.4781, 0.6709], ["O", 0.4385, 0.185, 0.5977], ["O", 0.6541, 0.6223, 0.779], ["O", 0.5207, 0.7747, 0.4024], ["Si", 0.5676, 0.4841, 0.5211], ["O", 0.0165, 0.0479, 0.6548], ["O", 0.9908, 0.1086, 0.4447], ["La", 0.7551, 0.8123, 0.5446], ["O", 0.0533, 0.0356, 0.8974], ["Si", 0.4606, 0.4811, 0.3572], ["O", 0.7085, 0.1695, 0.8671], ["O", 0.7799, 0.1103, 0.7007], ["O", 0.4548, 0.3961, 0.409], ["O", 0.8662, 0.9542, 0.3673], ["Si", 0.2941, 0.3717, 0.6281], ["O", 0.3813, 0.9582, 0.8141], ["O", 0.585, 0.2086, 0.79], ["La", 0.1174, 0.3016, 0.3812], ["O", 0.9914, 0.7955, 0.8759], ["O", 0.3704, 0.5423, 0.3641], ["O", 0.4262, 0.46, 0.5231], ["O", 0.0827, 0.9631, 0.8062], ["O", 0.3234, 0.1363, 0.8068], ["O", 0.7823, 0.3751, 0.4664], ["Si", 0.2204, 0.669, 0.835], ["Si", 0.4173, 0.8784, 0.6596], ["O", 0.3261, 0.1357, 0.3856], ["Si", 0.0819, 0.8687, 0.5576], ["Si", 0.2346, 0.5855, 0.6449], ["O", 0.7634, 0.135, 0.6046], ["O", 0.0691, 0.5297, 0.2399], ["Si", 0.2064, 0.0446, 0.7699], ["O", 0.3622, 0.735, 0.8567], ["O", 0.2145, 0.4813, 0.5318], ["La", 0.7398, 0.2306, 0.3496], ["La", 0.0472, 0.5746, 0.4013], ["O", 0.3612, 0.958, 0.6326], ["La", 0.2015, 0.4103, 0.7605], ["O", 0.9073, 0.1878, 0.3523], ["Si", 0.6216, 0.2281, 0.8493], ["O", 0.3507, 0.9701, 0.4431], ["La", 0.5866, 0.3904, 0.7794], ["Si", 0.3082, 0.4582, 0.4939], ["O", 0.522, 0.6414, 0.699], ["O", 0.7711, 0.9354, 0.6393], ["Si", 0.731, 0.0571, 0.8477], ["O", 0.0063, 0.2956, 0.5749], ["O", 0.5006, 0.7195, 0.7863], ["O", 0.7365, 0.9204, 0.4517], ["O", 0.777, 0.4653, 0.728], ["O", 0.5813, 0.3812, 0.4841], ["Si", 0.3638, 0.0363, 0.5832], ["O", 0.6048, 0.5736, 0.3462], ["Si", 0.3624, 0.0579, 0.8479], ["O", 0.656, 0.2749, 0.5527], ["H", 0.2007, 0.9616, 0.2613], ["H", 0.699, 0.1866, 0.2384], ["H", 0.8147, 0.0822, 0.265], ["H", 0.0022, 0.4432, 0.2421], ["H", 0.9719, 0.0309, 0.8936], ["H", 0.8069, 0.4872, 0.8908], ["H", 0.7936, 0.0297, 0.9228], ["H", 0.5626, 0.7178, 0.9151]]}, "definitions": "The barrier for holes is the channel's valence edge less the insulator's, and that for electrons is the insulator's conduction edge less the channel's. By our own rule, the glass's valence edge passes over one filled level for every 20 anions, which in oxides usually puts it 0.2 to 0.7 eV under the highest, and with nitrogen can put it further. Its conduction edge passes over up to as many empty levels that are spread over fewer than ten atoms.", "run_times": ["r²SCAN and HSE06 on the channel in our DFT code, 2 runs (3 to 12 atoms): 17 to 235 s each on 16 vCPUs (AMD EPYC, Intel Xeon).", "melt, quench and vibrations of the glass with PET-MAD, 6 runs (116 atoms): 2,178 to 2,872 s each on 4 vCPUs (AMD EPYC).", "r²SCAN relaxation of the glass in our DFT code, 6 runs (116 atoms): 149 to 492 s each on 16 vCPUs (AMD EPYC).", "levels of the glass in our DFT code, once with HSE06 and twice with dielectric-dependent PBE0, 6 runs (116 atoms): 288 to 485 s each on 16 vCPUs (AMD EPYC, Intel Xeon).", "melt and quench of the film with PET-MAD, 16 runs (157 atoms): 2,256 to 3,420 s each on 4 vCPUs (AMD EPYC).", "relaxation of the sheet on the film with PET-MAD and D3, 16 runs (193 atoms): 603 to 2,028 s each on 4 vCPUs (AMD EPYC).", "r²SCAN+rVV10 relaxation of the stack in our DFT code, 16 runs (193 atoms): 109 to 345 s each on 16 vCPUs (AMD EPYC, Intel Xeon)."]}